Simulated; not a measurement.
{"formula": "Pr3TiSb5", "space_group": "P6_3/mcm", "property": "plasma frequency and Fermi velocity", "method": {"name": "r²SCAN+rVV10", "program": "Our DFT code and BoltzTraP2 26.3.1", "known_error": "In our tests on 28 metals, its plasma frequencies missed the measured ones by 13% in the median and were mostly too high, most of all in the magnets Fe and FeSn, at 1.7 and 2.6 times the measured."}, "notes": ["BoltzTraP2 interpolated the bands from 264 irreducible k-points. The sums over the Fermi surface are at 300 K, without spin–orbit coupling. The plasma frequency is Drude's, unscreened. All electrons are taken to have one mean free path λ, which isn't calculated. Correlations that make electrons heavier are left out.", "The remaining notes are on the crystal's structure and ground state.", "Pr is calculated as trivalent, with its 4f electrons held in the core, so their moment and levels are left out. Its PAW file is pslibrary's, regenerated with an added f projector that was set by agreement with VASP.", "The ground state's values with spin–orbit coupling are our DFT code's without it, plus the changes that VASP finds in r²SCAN, since our DFT code can't add it with our PAW files that hold 4f electrons in the core."], "structure": {"cell": {"a": 9.49, "c": 6.231}, "sites": [["Pr", "6g", 0.3817, 0, 0.25], ["Ti", "2b", 0, 0, 0], ["Sb", "4d", "1/3", "2/3", 0], ["Sb", "6g", 0.7488, 0, 0.25]], "relaxed_in": "r²SCAN+rVV10", "starting_structure": "a measured one from the Crystallography Open Database"}, "values": {"plasma_frequency_eV": 3.26, "rms_fermi_velocity_1e5_m_per_s": 5.44, "resistivity_times_mean_free_path_1e-16_ohm_m2": 30.8, "lowest_plasma_frequency_eV": 2.08, "highest_plasma_frequency_eV": 4.83, "resistivity_times_mean_free_path_along_best_axis_1e-16_ohm_m2": 16.7, "resistivity_times_mean_free_path_along_worst_axis_1e-16_ohm_m2": 53.3}, "ground_state": {"method": "r²SCAN+rVV10", "program": "our DFT code", "energy_above_hull_meV_per_atom": 25, "magnetic_order_without_4f_moments": "none"}, "notes_on_the_results": {"notes": ["The plasma frequency is 2.08 eV in the ab plane and 4.83 along c, with a root mean square of 3.26. On their own k-mesh, these sums have 0.37 states per eV and atom at the Fermi level.", "The resistivity times λ is 53.3 × 10⁻¹⁶ Ω m² in the ab plane and 16.7 along c, with a harmonic mean of 30.8."]}, "run_times": {"this_property": ["Our DFT code, r²SCAN+rVV10 single point with band energies, 7 runs (18 atoms, 175 k-points): from 11 s (bands at 25 k-points) to 66 s (bands at 320 k-points) on 16 vCPUs (AMD EPYC), summing to 4.8 min.", "BoltzTraP2, band interpolation and Boltzmann transport, 4 runs (18 atoms, 5 bands): from 3 s (25 irreducible k-points) to 4 s (264 irreducible k-points) on 4 vCPUs (AMD EPYC), summing to 13 s.", "Together these used 78 vCPU-minutes."]}}